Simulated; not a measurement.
{"formula": "Sb2Te2Se", "space_group": "R-3m", "property": "sound speeds, the Debye temperature, and rough estimates of the thermal conductivity", "method": {"name": "Christoffel's equation for sound, starting from the crystal as relaxed in revPBE", "program": "dft", "in_general": "The elastic constants, from strained cells in the ground state's own method, give the speeds and the Debye temperature. Cahill's model gives the conductivity of a glass, and Slack's formula a rough one for the crystal, with no scattering calculated and the anharmonicity guessed from Poisson's ratio. In our test on 51 measured crystals, with r²SCAN's elastic constants, Slack's was typically off by a factor of 2.6, either way. The ground state's own program gives the stresses. Our own scripts fit the elastic constants to them, and apply the published formulas."}, "caution": "Some of these results are doubtful; see the notes after them.", "structure": {"cell": {"a": 4.269, "c": 41.884}, "sites": [["Sb", "6c", 0, 0, 0.3768], ["Te", "6c", 0, 0, 0.2484], ["Se", "3a", 0, 0, 0]], "relaxed_in": "revPBE", "starting_structure": "a measured one from the Crystallography Open Database"}, "values": {"longitudinal_sound_speed_of_a_polycrystal_in_km/s": null, "shear_sound_speed_of_a_polycrystal_in_km/s": null, "Debye_mean_of_the_sound_speeds_in_km/s": null, "highest_sound_speed_in_any_direction_in_km/s": null, "lowest_sound_speed_in_any_direction_in_km/s": null, "acoustic_impedance_of_a_polycrystal_in_MRayl": null, "Debye_temperature_from_the_elastic_constants_in_K": null, "least_lattice_thermal_conductivity_at_300_K_by_Cahill's_model_in_W/(m_K)": null, "lattice_thermal_conductivity_at_300_K_by_Slack's_formula_in_W/(m_K)": null}, "notes_on_the_results": {"notes": ["Sound, from the elastic constants by the DFT code's revPBE: there are no speeds to give.", "Elastic constants in GPa (atoms relaxed under strains of about 1%, x along a and y in the plane of a and b): C₁₁ = 45.5, C₁₂ = 9.7, C₁₃ = 0.0, C₃₃ = 0.1, C₄₄ = 0.0, C₁₄ = 0.0.", "Hill's mean would give a bulk modulus of 6.2 GPa and a shear modulus of 4.5 GPa. Those may be far off, and don't count as results, since the strain ε₃ costs too little to tell whether the crystal is mechanically stable."], "on_the_method": {"caveats": ["Its layers, chains or molecules are all but unbound in this functional, so its volume probably depends on where the relaxation stopped."]}}, "run_times": {"this_calculation": ["revPBE relaxation in a fixed cell for the elastic constants, 4 runs (5 atoms, 256 k-points, 4 steps): 8 to 12 s each on 16 vCPUs (AMD EPYC), summing to 40 s.", "revPBE relaxation in a fixed cell for the elastic constants (5 atoms, 256 k-points, 1 step): 7 s on 4 vCPUs (AMD EPYC).", "revPBE single point for the elastic constants (5 atoms, 256 k-points): 6 s on 4 vCPUs (AMD EPYC).", "Together these used 12 vCPU-minutes."]}}